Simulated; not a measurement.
{"formula": "Tm3Rh4Ge13", "space_group": "Pm-3n", "property": "Bader charges", "method": {"name": "r²SCAN, with Bader's analysis of the density", "program": "our DFT code", "known_error": "In our tests on ten compounds of lanthanides with 4f in the core, our DFT code's charge on the lanthanide was 0.03 to 0.08 e higher than VASP's, and no other element's differed by more."}, "notes": ["A Bader charge is not an oxidation state: in a salt it's usually smaller, and in an alloy it also counts how the atoms share the space.", "Our own script averages the atoms' charges, and gives any maximum of the density on a bond between two like atoms of a non-metal or metalloid to those atoms.", "Electrons between the atoms, as in an electride, count as an atom's unless the density has a maximum there.", "The remaining notes are on the crystal's structure and ground state.", "Tm is calculated as trivalent, with its 4f electrons held in the core, so their moment and levels are left out. Its PAW file is pslibrary's, regenerated with an added f projector that was set by agreement with VASP."], "structure": {"cell": {"a": 8.913}, "sites": [["Tm", "6c", 0.25, 0, 0.5], ["Rh", "8e", 0.25, 0.25, 0.25], ["Ge", "2a", 0, 0, 0], ["Ge", "24k", 0, 0.1462, 0.3104]], "relaxed_in": "r²SCAN", "starting_structure": "a calculated one from the Materials Project"}, "values": {"mean_charges_e": {"Tm": 1.67, "Rh": -0.87, "Ge": -0.12}, "mean_basin_volumes_Å3": {"Tm": 14.9, "Rh": 18.1, "Ge": 18.2}}, "ground_state": {"method": "r²SCAN", "program": "our DFT code", "energy_above_hull_meV_per_atom": 77, "magnetic_order_without_4f_moments": "none"}, "run_times": {"this_property": ["Our DFT code, r²SCAN single point with Bader charges (40 atoms, 128 k-points): 38 s on 16 vCPUs (AMD EPYC)."]}}